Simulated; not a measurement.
{"formula": "CsNaVSe3", "space_group": "Cmcm", "property": "effective masses", "method": {"name": "r²SCAN+rVV10 without spin–orbit coupling or phonons, as the bare bands' conductivity masses, averaged over each edge's carriers at 300 K", "program": "The DFT code and BoltzTraP2 26.3.1", "known_error": "We have no test on magnets or on bands as narrow as its holes', whose masses depend strongly on the functional, and whose real carriers often hop as small polarons."}, "notes": ["A carrier's mass is the harmonic mean over directions.", "The distance to the next band is the least at one k-point, among the states within 0.1 eV of the edge.", "A density-of-states mass is that of one band with both spins which would hold as many carriers.", "The moments are held in their order, which a real crystal may have lost at 300 K. Another order, even of nearly the same energy, can halve or double a heavy mass.", "Values are capped at 50 mₑ. A heavier mass is only rough, and the interpolation's noise can make it far too light.", "Coordinates of k are in the reciprocal axes of the conventional cell.", "The remaining notes are on the crystal's structure and ground state.", "Without a U, the gap in r²SCAN+rVV10 of a compound with moments on an open d shell can be several times too narrow.", "r²SCAN+rVV10 can choose the wrong magnetic order, or give one to a crystal that really has none."], "caution": "Some of these results are doubtful; see the notes after them.", "values": {"electron_mass_mₑ": 1.5, "electron_masses_by_direction_mₑ": {"along c": 0.61, "along b": 4.2, "along a": 6.6}, "electron_density_of_states_mass_mₑ": 2.3, "effective_density_of_conduction_states_at_300_K_per_cm3": 8.5e+19, "conduction_bottom_at": "near k = (0.21, 1, 0)", "distance_to_the_next_conduction_band_of_its_spin_eV": 0.0, "distance_to_the_conduction_bottom_of_the_other_spin_eV": 0.72, "hole_mass_mₑ": 4.9, "hole_masses_by_direction_mₑ": {"along c": 2.4, "along a": 5.2, "along b": "over 50"}, "hole_density_of_states_mass_mₑ": 7.5, "effective_density_of_valence_states_at_300_K_per_cm3": 5.1e+20, "valence_top_at": "near k = (0.46, 0, 0.37)", "distance_to_the_next_valence_band_of_its_spin_eV": 0.0, "distance_to_the_valence_top_of_the_other_spin_eV": 0.22}, "structure": {"cell": {"a": 7.45, "b": 13.233, "c": 7.061}, "sites": [["Cs", "4c", 0, 0.2495, 0.25], ["Na", "4c", 0, 0.5615, 0.25], ["V", "4c", 0, 0.9438, 0.25], ["Se", "4c", 0, 0.7736, 0.25], ["Se", "8e", 0.2153, 0, 0]], "relaxed_in": "r²SCAN+rVV10", "starting_structure": "a calculated one, made by putting other elements into a structure from the Materials Project or the Crystallography Open Database and relaxing it with the learned potential PET-OMat"}, "ground_state": {"method": "r²SCAN+rVV10", "program": "dft", "energy_above_hull_meV_per_atom": 37, "magnetic_order": "ferromagnetic", "kind_of_order_is_decided_in_this_method": false}, "notes_on_the_results": {"notes": ["Holes, whose edge lies at a point near k = (0.46, 0, 0.37): 2.42 mₑ along c, 5.24 along a and 160 along b, with a harmonic mean of 4.92. Their density-of-states mass, that of one band with both spins which would hold as many carriers as all their valleys do, is 7.47 mₑ. At the edge's own wavevector, the next band of its spin lies 0.06 eV lower. Among the states within 0.1 eV of the edge, that vertical distance falls to zero. The other spin's edge lies about 0.22 eV lower.", "HSE06 puts the valence top near k = (0.25, 1, 0), so the holes' masses may differ from these.", "The remaining notes are on the crystal's structure and ground state.", "The magnetic order is undecided, since the lowest states are too close to rank with confidence.", "The gap depends on the order: in r²SCAN+rVV10 and on the same k-points, another state, with opposed spins and no net moment, has a gap that is 0.09 eV wider."]}, "run_times": {"this_property": ["r²SCAN+rVV10 single point with band energies, 6 runs (12 atoms, 192 k-points, spin-polarised): from 21 s (bands at 2 k-points) to 85 s (bands at 320 k-points) on 16 vCPUs (Intel Xeon), summing to 5.2 min.", "BoltzTraP2, band interpolation and Boltzmann transport (12 atoms, 12 bands, 462 irreducible k-points): 5 s on 4 vCPUs (Intel Xeon).", "Together these used 83 vCPU-minutes."]}}